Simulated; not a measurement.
{"formula": "Fe2NiPt8", "space_group": "C2/m", "property": "electric field gradients and quadrupole couplings", "method": {"name": "r²SCAN", "program": "our DFT code", "known_error": "These runs use our DFT code's usual PAW data, as the ground state did."}, "notes": ["The gradients are for atoms at rest. Vzz is the tensor's principal value of largest size. A coupling is the size of eQVzz/h, for the isotope's tabulated quadrupole moment Q (Stone, IAEA, INDC(NDS)-0833, 2021). A site's number counts its element's sites in the structure's order.", "Spin–orbit coupling is left out, which can move the gradients at and beside Pt. In our tests it moved some heavy elements' by next to nothing, and Bi's in Bi₂Se₃ by over half.", "The gradients are those of the magnetic state, whose order, uneven filling of the orbitals or slight distortion can give a site a gradient or an asymmetry that the structure's symmetry forbids. Where it makes a site's atoms differ, the largest is given. An NQR line leaves out the hyperfine field of that order, which would split it.", "The remaining notes are on the crystal's structure and ground state.", "r²SCAN puts the magnetic metals Cr, Fe and Co too low in energy beside many of their compounds, so one that has been made can seem unstable, most of all where that element is among its competing phases.", "r²SCAN can give a metal moments that are too large, or that the real one lacks, and can choose the wrong order."], "caution": "Some of these results are doubtful; see the notes after them.", "values": {"sites": {"Fe": {"Vzz_1e21_V_per_m2": -1.31, "asymmetry": 0.37}, "Ni": {"Vzz_1e21_V_per_m2": 4.67, "asymmetry": 0.43, "isotope": "61Ni", "quadrupole_coupling_size_MHz": 18.3, "highest_NQR_line_MHz": 9.42}, "Pt1": {"Vzz_1e21_V_per_m2": 5.42, "asymmetry": 0.21, "Vzz_axis": "at 51° to its shortest bond (to Fe)"}, "Pt2": {"Vzz_1e21_V_per_m2": -0.52, "asymmetry": 0.41, "Vzz_axis": "along a"}, "Pt3": {"Vzz_1e21_V_per_m2": -6.95, "asymmetry": 0.83, "Vzz_axis": "at 80° to its shortest bond (to Fe)"}, "Pt4": {"Vzz_1e21_V_per_m2": -3.0, "asymmetry": 0.83, "Vzz_axis": "at 21° to its shortest bond (to Fe)"}}}, "structure": {"cell": {"a": 13.829, "b": 3.907, "c": 6.147, "beta": 106.01}, "sites": [["Fe", "4i", 0.2747, 0, 0.3517], ["Ni", "2a", 0, 0, 0], ["Pt", "4i", 0.0976, 0, 0.4563], ["Pt", "4i", 0.1791, 0, 0.9166], ["Pt", "4i", 0.3568, 0, 0.7999], ["Pt", "4i", 0.4545, 0, 0.2677]], "relaxed_in": "r²SCAN", "starting_structure": "a calculated one from the Alexandria database"}, "ground_state": {"method": "r²SCAN", "program": "our DFT code", "energy_above_hull_meV_per_atom": 54, "magnetic_order": "ferromagnetic"}, "notes_on_the_results": {"notes": ["At Pt2, a coarser mesh of k-points changes the gradient by 6%.", "By Löwdin's projections in our DFT code, Pt1's d orbitals hold 9.02 electrons, and dxy + dx²−y² − (dxz + dyz)/2 − dz² is −0.04, with z along the axis of Vzz; Pt3's d orbitals hold 9.02 electrons, and dxy + dx²−y² − (dxz + dyz)/2 − dz² is +0.03, with z along the axis of Vzz; Pt4's d orbitals hold 9.02 electrons, and dxy + dx²−y² − (dxz + dyz)/2 − dz² is +0.01, with z along the axis of Vzz. These counts move charge from anions to cations, so they compare only between sites with like neighbours, and to about 0.03 electron. A positive imbalance makes Vzz more positive, but uneven p orbitals, which aren't counted, often outweigh it.", "The gradient at Pt1, Pt2, Pt3 and Pt4 is what is left of large parts that cancel.", "The gradient at Ni is less sure than the known error says. In our repeats of gradients over 0.3 × 10²¹ V/m² that passed our other checks, our DFT code's and VASP's sizes differed by over a quarter at 17 of 48 sites of Ni, against 4% of the sites of most other elements.", "At Fe and Ni, a coarser mesh of k-points may change the gradient by up to a quarter, or by 0.04 × 10²¹ V/m² where it is small.", "We haven't compared a gradient at Pt1, Pt2, Pt3 and Pt4 with measurement, so the known error doesn't cover it.", "Where the asymmetry is near 1, Vzz's sign and axis say little."]}, "run_times": {"this_property": ["Our DFT code, r²SCAN single point with electric field gradients (11 atoms, 1,280 k-points, spin-polarised): 4.7 min on 16 vCPUs (Intel Xeon).", "Our DFT code, r²SCAN single point with electric field gradients on a coarser k-mesh as a check (11 atoms, 600 k-points, spin-polarised): 64 s on 16 vCPUs (Intel Xeon).", "Our DFT code, r²SCAN single point (11 atoms, 600 k-points, spin-polarised): 77 s on 16 vCPUs (AMD EPYC).", "Together these used 1.9 vCPU-hours."]}}